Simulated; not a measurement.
{"formula": "NiFeIrO6", "space_group": "P-31c", "property": "magnetocrystalline anisotropy and orbital moments", "method": {"name": "r²SCAN with spin–orbit coupling, by second variation with a local stand-in for r²SCAN's exchange–correlation kernel in the spins' response", "program": "dft", "known_error": "On 20 ferromagnetic metals in our tests, given their measured structures and orders, it had the measured easy direction for 15 and the anisotropy constant within a factor of two for 10, but another order can reverse its sign."}, "notes": ["The finest k-mesh has 2,560 points, with 109 empty bands and a smearing of 0.1 eV.", "The remaining notes are on the crystal's structure and ground state.", "The magnetic orders were compared without spin–orbit coupling, which is strong on Ir, and can change which is lowest.", "r²SCAN+U can choose the wrong magnetic order, or give one to a crystal that really has none."], "caution": "The crystal's structure or ground state is in some doubt; see the notes after the results.", "values": {"anisotropy_constant_MJ_per_m3": null}, "structure": {"cell": {"a": 5.008, "c": 8.592}, "sites": [["Ni", "2b", 0, 0, 0], ["Fe", "2c", "1/3", "2/3", 0.25], ["Ir", "2d", "2/3", "1/3", 0.25], ["O", "12i", 0.0115, 0.3529, 0.6275]], "relaxed_in": "r²SCAN+U (U = 2.4 eV on Ni and 2.5 eV on Fe)", "starting_structure": "a calculated one from the Alexandria database"}, "ground_state": {"method": "r²SCAN+U", "program": "dft", "energy_above_hull_meV_per_atom": 139, "magnetic_order": "ferrimagnetic"}, "notes_on_the_results": {"notes": ["None of the figures below is given as a value, since it is an oxide or a halide that comes out as a metal, which is often false and then spoils the anisotropy.", "Spin–orbit coupling is added to the collinear state by second variation. In r²SCAN the spin moments within atomic spheres are Ni −1.48, Fe 3.43, Ir 0.42, O 0.13 μB. This calculation leaves out the U, so its moments and gap differ from the ground state's. The net spin moment gives μ₀M = 0.45 T. The magnetic atoms are taken to be those of Ni, Fe and Ir.", "The spins come out lying in the plane at right angles to c. Along c they cost 0.085 meV per magnetic atom more, so K = −0.44 MJ/m³, to within about 0.41 from the k-points and their smearing.", "Orbital moments within atomic spheres, in second variation, with the spins along c and then along [1 −1 0], and positive where parallel to the atom's spin: Ni 0.072 and 0.087; Fe −0.008 and −0.009; Ir 0.006 and 0.026; O 0.004 and 0.003 μB.", "In the calculated order, spins are parallel out to 2.89 Å, and opposed in all of the Fe–Ni pairs at 3.60 Å and in all of the Ir–Ni pairs at 3.60 Å. The real crystal's pattern can be another.", "The remaining notes are on the crystal's structure and ground state.", "The crystal comes out as a metal with its U, which suits insulators: a U favours moments, and an order of charges or orbitals that would open a gap can be missed."]}, "run_times": {"this_property": ["r²SCAN single point with force-theorem magnetic anisotropy, 2 runs (18 atoms, 320 k-points, spin-polarised): 47 s and 2.1 min (2,560-point k-mesh for the non-self-consistent bands) on 16 vCPUs (Intel Xeon).", "pymatgen, Ewald sums of magnetic dipoles: 1 s on 4 vCPUs (AMD EPYC).", "Together these used 46 vCPU-minutes."]}}